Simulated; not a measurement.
{"formula": "Si2NCl5", "space_group": "P2_1/c", "property": "surface energy and band edges", "of": {"face": "(0 1 1)", "termination": "Cl, with Cl at 0.49 Å, Cl at 0.58 Å, Cl at 1.04 Å and Si2Cl at 1.65 Å beneath it as cut"}, "method": {"name": "r²SCAN+rVV10 on a slab, with HSE06 for the band edges that are marked so", "program": "dft", "known_error": "In our tests on ten faces, ionisation energies were on average 0.4 eV off in HSE06 and 0.8 in r²SCAN, and up to 1.1 and 1.7 too low (MgO), and seven faces' affinities 0.3 and 0.4 eV off on average, and up to 0.9 and 1.2; the surface energy is untested."}, "notes": ["Layers, chains or molecules can stay where the learned potential left them, with forces under the limit, so the outer atoms' moves are unsure.", "The cut breaks no bond between nearest neighbours.", "The slab is bare and stoichiometric. A learned potential (PET-OMat) chose its cut and starting positions, from which r²SCAN+rVV10 relaxed it, with its middle held. A reconstruction may have been missed.", "The remaining notes are on the crystal's structure and ground state.", "In a crystal of molecules, the gap in r²SCAN+rVV10 was typically 35 to 45% narrower than by G₀W₀ in our tests."], "caution": "Some of these results are doubtful; see the notes after them.", "values": {"surface_energy_J_per_m2": 0.079, "ionisation_energy_eV": 7.8, "electron_affinity_eV": 1.94, "ionisation_energy_hse06_eV": 8.45, "electron_affinity_hse06_eV": 1.7, "gap_at_face_eV": 5.86, "tensile_surface_stress_averaged_over_directions_N_per_m": 0.1, "outer_atoms_move_out_from_slab_middle_A": {"Cl": -0.08}}, "structure": {"cell": {"a": 6.342, "b": 12.579, "c": 11.019, "beta": 111.6}, "sites": [["Si", "4e", 0.0678, 0.0908, 0.4919], ["Si", "4e", 0.2939, 0.5043, 0.2731], ["N", "4e", 0.1375, 0.5071, 0.1108], ["Cl", "4e", 0.05, 0.7257, 0.9561], ["Cl", "4e", 0.0977, 0.0289, 0.8778], ["Cl", "4e", 0.3133, 0.1307, 0.4242], ["Cl", "4e", 0.4422, 0.6475, 0.3317], ["Cl", "4e", 0.469, 0.611, 0.6939]], "relaxed_in": "r²SCAN+rVV10", "starting_structure": "a measured one from the Crystallography Open Database", "slab": {"atoms": 96, "thickness_A": 23.8, "surface_cell": {"a": 6.34, "b": 16.38, "gamma": 82.0}}}, "ground_state": {"method": "r²SCAN+rVV10", "program": "dft", "energy_above_hull_meV_per_atom": 30, "magnetic_order": "none"}, "notes_on_the_results": {"notes": ["Relaxing moves Cl atoms by up to 1.0 Å, so the values are of a face that has rearranged, and may no longer end as it was cut.", "The remaining notes are on the crystal's structure and ground state.", "Its volume ends 7% smaller than in the measured structure from which it began. The calculation leaves out thermal and zero-point expansion."]}, "run_times": {"this_property": ["The learned potential PET-OMat, first guess at the structure, which DFT may not use (32 atoms): 12 s on 4 vCPUs (Intel Xeon).", "The learned potential PET-OMat, screening and relaxations of candidate slabs, 3 runs (at most 128 atoms): from 2.6 min (1 face) to 13 min (15 faces) on 16 vCPUs (AMD EPYC), summing to 19 min.", "r²SCAN+rVV10 relaxation in a fixed cell, 6 runs (cell with vacuum): from 2.5 min (32 atoms, 6 k-points, 6 steps) to 19 min (96 atoms, 6 k-points, 5 steps) on 16 vCPUs, summing to 67 min.", "r²SCAN+rVV10 single point, 11 runs: from 25 s (32 atoms, 16 k-points) to 4.0 min (96 atoms, 8 k-points, cell with vacuum) on 16 vCPUs, summing to 19 min.", "r²SCAN+rVV10 single point (32 atoms, 4 k-points, cell with vacuum): 88 s on 4 vCPUs (Intel Xeon).", "r²SCAN+rVV10 single point with band energies, 4 runs: from 20 s (32 atoms, 12 k-points, bands at 1 k-point) to 11 min (96 atoms, 8 k-points, bands at 14 k-points, cell with vacuum) on 16 vCPUs (Intel Xeon), summing to 24 min.", "r²SCAN+rVV10 single point with band energies (32 atoms, 6 k-points, bands at 1 k-point): 35 s on 4 vCPUs (Intel Xeon).", "HSE06 single point with band energies (32 atoms, 6 k-points, bands at 2 k-points): 82 s on 32 vCPUs (Intel Xeon).", "HSE06 single point, 3 runs (cell with vacuum): from 4.4 min (32 atoms, 4 k-points) to 25 min (64 atoms, 2 k-points) on 16 vCPUs (AMD EPYC), summing to 40 min.", "Together these used 46 vCPU-hours.", "These runs were for 3 cuts of its faces together."]}}